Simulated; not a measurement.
{"formula": "BiGaO3", "space_group": "Pmc2_1", "property": "refractive index and optical absorption", "method": {"name": "r²SCAN by independent particles, moved to HSE06's gap, without excitons, local fields, phonons or spin–orbit coupling", "program": "dft", "known_error": "In our tests on 54 crystals with direct gaps over 1.2 eV, it missed the refractive index measured below the gap by 3% on average, while Abbe numbers were about a quarter too high, and absorption near the edge was often only half the measured."}, "notes": ["If p, d or f levels of Bi form a band edge, spin–orbit coupling mixes them, which can shrink the spread between polarisations.", "The onsets share the error of HSE06's gap. In our tests on 56 compounds of Tl, Pb or Bi, HSE06 without spin–orbit coupling missed the measured gap by 0.5 eV on average, and was usually too wide.", "Coordinates of k are in the reciprocal axes of the conventional cell.", "The remaining notes are on the crystal's structure and ground state.", "With spin–orbit coupling a gap in r²SCAN is usually too narrow, so it needn't be nearer the real one than the gap without."], "caution": "Some of these results are doubtful; see the notes after them.", "structure": {"cell": {"a": 3.641, "b": 5.855, "c": 6.032}, "sites": [["Bi", "2a", 0, 0.1735, 0], ["Ga", "2b", 0.5, 0.3084, 0.4327], ["O", "2a", 0, 0.2294, 0.3598], ["O", "2b", 0.5, 0.0381, 0.6175], ["O", "2b", 0.5, 0.4377, 0.1147]], "relaxed_in": "r²SCAN", "starting_structure": "a calculated one from the Alexandria database"}, "values": {"refractive_index_at_long_wavelengths": 2.23, "electronic_permittivity": 4.96, "refractive_index_at_589_nm": 2.3, "refractive_index_at_589_nm_by_polarisation": {"along a": 2.38, "along b": 2.28, "along c": 2.24}, "birefringence_at_long_wavelengths": 0.128, "birefringence_at_589_nm": 0.144, "abbe_number": 24, "onset_of_direct_absorption_at_1_per_μm_eV": 3.96, "onset_above_band_gap_eV": 0.3, "onset_of_direct_absorption_at_10_per_μm_eV": 4.72, "direct_absorption_at_589_nm_per_μm": 0, "efficiency_of_an_ideal_solar_cell_0.5_μm_thick_by_direct_absorption_percent": 0.0}, "ground_state": {"method": "r²SCAN", "program": "dft", "energy_above_hull_meV_per_atom": 42, "magnetic_order": "none"}, "notes_on_the_results": {"notes": ["Every transition is moved up by 0.69 eV, which makes the least direct gap 3.92 eV, as in HSE06. The band gap in HSE06 is 3.65 eV, and without phonons nothing is absorbed between the two.", "The transition across r²SCAN's least direct gap, at a point near k = (0, 0.5, 0.37), is allowed: its Kane energy 2|p|²/m is 1.06 eV, as a mean over polarisations (0.00 along a, 0.00 along b and 3.2 along c).", "Some polarisation reaches 1 per μm at 3.92 eV, and at 4.39 eV all of them do, a spread of 0.47 eV. By axis, it is first reached at 4.39 eV along a, 4.19 eV along b and 3.92 eV along c.", "Up to 11 eV, the mean ε₂, smoothed, has peaks of 7.1 at 7.0 eV and 7.2 at 7.6 eV.", "Spin–orbit coupling, which is left out, narrows the least direct gap by 0.29 eV, and may move the onsets by as much.", "The remaining notes are on the crystal's structure and ground state.", "Another structure of this formula, a measured one (COD 4002370) in space group Pcca, lies 26 meV per atom below the crystal.", "Without spin–orbit coupling, a wide gap in r²SCAN of an oxide of Bi is typically within about 10% of the measured edge of absorption."]}, "run_times": {"this_property": ["HSE06 single point with band energies (10 atoms, 54 k-points, bands at 6 k-points): 13 s on 16 vCPUs (AMD EPYC).", "r²SCAN single point with independent-particle optics, 2 runs (10 atoms, 128 k-points): 16 s (1 k-point for the optics, 16 empty bands) and 2.3 min (29 empty bands) on 4 vCPUs (AMD EPYC).", "Together these used 14 vCPU-minutes."]}}